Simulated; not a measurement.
{"formula": "Fe4CoB2P", "space_group": "I4/mcm", "property": "shifts of the vibrations at Γ with pressure", "method": {"name": "harmonic modes at Γ, from force constants by displacements in r²SCAN, in cells with 2% less and more volume, with the shape and atoms relaxed, in the same magnetic order", "program": "The DFT code, with our own scripts for the modes and their slopes", "known_error": "In our only test on a metal, Sb, the slope was nearly twice the measured one, while in 14 insulators without moments, half of 62 measured slopes, all under 10 cm⁻¹ per GPa, were met within 0.4."}, "notes": ["A Grüneisen parameter is −d ln ν/d ln V, and a slope is that times the frequency over the bulk modulus, both at zero pressure and 0 K.", "In our tests, two codes' Grüneisen parameters differed by up to 0.15 for lines above 170 cm⁻¹, and mostly by up to 0.4 for those from 90 to 150, and none under 90 was compared. For a line near 90 cm⁻¹ that pressure softens fast, they were −5.9 and −4.4.", "In our tests on 20 non-magnetic metals in r²SCAN, 1.5 times the k-points along each axis changed the highest line's Grüneisen parameter by 3% or less in 18, and by 10 and 14% in the other two.", "The k-points can move a metal's low modes far: in our tests a denser mesh raised one by half in one metal, and made a large imaginary one real in another.", "Wavevectors q are in the reciprocal axes of the conventional cell.", "The remaining notes are on the crystal's structure and ground state.", "r²SCAN puts the magnetic metals Cr, Fe and Co too low in energy beside many of their compounds, so one that has been made can seem unstable, most of all where that element is among its competing phases.", "r²SCAN can give a metal moments that are too large, or that the real one lacks, and can choose the wrong order."], "caution": "Some of these results are doubtful; see the notes after them.", "values": {"highest_mode_slope_cm-1_per_GPa": 3.4, "highest_mode_gruneisen_parameter": 1.12, "least_gruneisen_parameter_of_modes_from_50_cm-1": 1.12, "modes": [{"frequency_cm-1": 85, "symmetry": "A1u", "allowed_in": "neither Raman nor infrared", "gruneisen_parameter": 11.2, "slope_cm-1_per_GPa": 4.6, "kinetic_energy_and_motion": "Co 69%, Fe 31%"}, {"frequency_cm-1": 137, "symmetry": "Eu", "allowed_in": "infrared", "gruneisen_parameter": 3.2, "slope_cm-1_per_GPa": 2.1, "kinetic_energy_and_motion": "Fe 51%, Co 46%"}, {"frequency_cm-1": 154, "symmetry": "A2g", "allowed_in": "neither Raman nor infrared", "gruneisen_parameter": 7.0, "slope_cm-1_per_GPa": 5.2, "kinetic_energy_and_motion": "Fe 52%, P 48%"}, {"frequency_cm-1": 164, "symmetry": "Eg", "allowed_in": "Raman", "gruneisen_parameter": 4.9, "slope_cm-1_per_GPa": 3.9, "kinetic_energy_and_motion": "Fe 89%"}, {"frequency_cm-1": 172, "symmetry": "Eg", "allowed_in": "Raman", "gruneisen_parameter": 7.06, "slope_cm-1_per_GPa": 5.9, "kinetic_energy_and_motion": "Fe 69%, P 31%"}, {"frequency_cm-1": 178, "symmetry": "A2u", "allowed_in": "infrared", "gruneisen_parameter": 2.55, "slope_cm-1_per_GPa": 2.2, "kinetic_energy_and_motion": "Fe 70%, Co 23%"}, {"frequency_cm-1": 185, "symmetry": "Eu", "allowed_in": "infrared", "gruneisen_parameter": 1.83, "slope_cm-1_per_GPa": 1.6, "kinetic_energy_and_motion": "Fe 72%, Co 27%"}, {"frequency_cm-1": 187, "symmetry": "B1g", "allowed_in": "Raman", "gruneisen_parameter": 2.1, "slope_cm-1_per_GPa": 1.9, "kinetic_energy_and_motion": "Fe 99%"}, {"frequency_cm-1": 204, "symmetry": "B2g", "allowed_in": "Raman", "gruneisen_parameter": 4.14, "slope_cm-1_per_GPa": 4.1, "kinetic_energy_and_motion": "Fe 99%"}, {"frequency_cm-1": 204, "symmetry": "B1u", "allowed_in": "neither Raman nor infrared", "gruneisen_parameter": 2.7, "slope_cm-1_per_GPa": 2.7, "kinetic_energy_and_motion": "Fe 98%"}, {"frequency_cm-1": 210, "symmetry": "B2u", "allowed_in": "neither Raman nor infrared", "gruneisen_parameter": 2.34, "slope_cm-1_per_GPa": 2.4, "kinetic_energy_and_motion": "Fe 100%"}, {"frequency_cm-1": 211, "symmetry": "A1g", "allowed_in": "Raman", "gruneisen_parameter": 2.91, "slope_cm-1_per_GPa": 3.0, "kinetic_energy_and_motion": "Fe 99%"}, {"frequency_cm-1": 212, "symmetry": "Eg", "allowed_in": "Raman", "gruneisen_parameter": 2.41, "slope_cm-1_per_GPa": 2.5, "kinetic_energy_and_motion": "Fe 99%"}, {"frequency_cm-1": 224, "symmetry": "B1u", "allowed_in": "neither Raman nor infrared", "gruneisen_parameter": 2.04, "slope_cm-1_per_GPa": 2.2, "kinetic_energy_and_motion": "Fe 95%"}, {"frequency_cm-1": 243, "symmetry": "A2u", "allowed_in": "infrared", "gruneisen_parameter": 2.68, "slope_cm-1_per_GPa": 3.1, "kinetic_energy_and_motion": "Co 60%, Fe 39%"}, {"frequency_cm-1": 255, "symmetry": "Eu", "allowed_in": "infrared", "gruneisen_parameter": 2.51, "slope_cm-1_per_GPa": 3.1, "kinetic_energy_and_motion": "Co 51%, Fe 42%"}, {"frequency_cm-1": 262, "symmetry": "Eu", "allowed_in": "infrared", "gruneisen_parameter": 2.35, "slope_cm-1_per_GPa": 3.0, "kinetic_energy_and_motion": "Co 51%, Fe 30%, P 17%"}, {"frequency_cm-1": 285, "symmetry": "B2g", "allowed_in": "Raman", "gruneisen_parameter": 2.71, "slope_cm-1_per_GPa": 3.8, "kinetic_energy_and_motion": "Fe 99%"}, {"frequency_cm-1": 287, "symmetry": "A1g", "allowed_in": "Raman", "gruneisen_parameter": 2.56, "slope_cm-1_per_GPa": 3.6, "kinetic_energy_and_motion": "Fe 99%"}, {"frequency_cm-1": 311, "symmetry": "A1u", "allowed_in": "neither Raman nor infrared", "gruneisen_parameter": 2.01, "slope_cm-1_per_GPa": 3.0, "kinetic_energy_and_motion": "Fe 69%, Co 31%"}, {"frequency_cm-1": 317, "symmetry": "A2u", "allowed_in": "infrared", "gruneisen_parameter": 2.15, "slope_cm-1_per_GPa": 3.3, "kinetic_energy_and_motion": "P 87%"}, {"frequency_cm-1": 320, "symmetry": "A2g", "allowed_in": "neither Raman nor infrared", "gruneisen_parameter": 2.67, "slope_cm-1_per_GPa": 4.2, "kinetic_energy_and_motion": "P 52%, Fe 47%"}, {"frequency_cm-1": 349, "symmetry": "Eg", "allowed_in": "Raman", "gruneisen_parameter": 3.35, "slope_cm-1_per_GPa": 5.7, "kinetic_energy_and_motion": "P 59%, Fe 41%"}, {"frequency_cm-1": 370, "symmetry": "Eu", "allowed_in": "infrared", "gruneisen_parameter": 2.55, "slope_cm-1_per_GPa": 4.6, "kinetic_energy_and_motion": "P 69%, Fe 28%"}, {"frequency_cm-1": 484, "symmetry": "Eu", "allowed_in": "infrared", "gruneisen_parameter": 1.47, "slope_cm-1_per_GPa": 3.4, "kinetic_energy_and_motion": "B 93%; shifts B₂ groups"}, {"frequency_cm-1": 490, "symmetry": "A2u", "allowed_in": "infrared", "gruneisen_parameter": 1.9, "slope_cm-1_per_GPa": 4.5, "kinetic_energy_and_motion": "B 87%; shifts B₂ groups"}, {"frequency_cm-1": 517, "symmetry": "Eg", "allowed_in": "Raman", "gruneisen_parameter": 1.31, "slope_cm-1_per_GPa": 3.3, "kinetic_energy_and_motion": "B 97%; turns B₂ groups"}, {"frequency_cm-1": 524, "symmetry": "Eu", "allowed_in": "infrared", "gruneisen_parameter": 1.62, "slope_cm-1_per_GPa": 4.1, "kinetic_energy_and_motion": "B 90%; shifts B₂ groups"}, {"frequency_cm-1": 532, "symmetry": "A2g", "allowed_in": "neither Raman nor infrared", "gruneisen_parameter": 2.39, "slope_cm-1_per_GPa": 6.2, "kinetic_energy_and_motion": "B 99%; turns B₂ groups"}, {"frequency_cm-1": 534, "symmetry": "B1g", "allowed_in": "Raman", "gruneisen_parameter": 1.92, "slope_cm-1_per_GPa": 5.0, "kinetic_energy_and_motion": "B 99%; turns B₂ groups"}, {"frequency_cm-1": 546, "symmetry": "B1u", "allowed_in": "neither Raman nor infrared", "gruneisen_parameter": 1.12, "slope_cm-1_per_GPa": 3.0, "kinetic_energy_and_motion": "B 92%; shifts B₂ groups"}, {"frequency_cm-1": 625, "symmetry": "A1g", "allowed_in": "Raman", "gruneisen_parameter": 1.22, "slope_cm-1_per_GPa": 3.7, "kinetic_energy_and_motion": "B 99%; stretches B–B"}, {"frequency_cm-1": 629, "symmetry": "B2g", "allowed_in": "Raman", "gruneisen_parameter": 1.12, "slope_cm-1_per_GPa": 3.4, "kinetic_energy_and_motion": "B 98%; stretches B–B"}], "bulk_modulus_GPa": 206, "percent_change_of_axes_for_1_percent_of_volume": {"a": 0.32, "c": 0.36}}, "structure": {"cell": {"a": 5.398, "c": 10.393}, "sites": [["Fe", "16l", 0.1682, 0.6682, 0.14], ["Co", "4c", 0, 0, 0], ["B", "8h", 0.3795, 0.8795, 0], ["P", "4a", 0, 0, 0.25]], "relaxed_in": "r²SCAN", "starting_structure": "a calculated one from the Materials Project"}, "ground_state": {"method": "r²SCAN", "program": "dft", "energy_above_hull_meV_per_atom": 59, "magnetic_order": "ferromagnetic"}, "notes_on_the_results": {"notes": ["If it's really a metal, free electrons largely hide the infrared lines.", "Its harmonic spectrum, by frozen waves, has a mode of 47i cm⁻¹ at the zone-boundary point q = (0, 0, 1), so the crystal may distort at 0 K, and all of this is for the undistorted structure. r²SCAN can invent an imaginary mode in a magnetic metal: in our test it gave a stable ferromagnet (hcp Co) a large one, in two programs."]}, "run_times": {"this_property": ["r²SCAN relaxation in a fixed cell, 7 runs (16 atoms, 600 k-points, spin-polarised): from 19 s (1 step) to 42 s (3 steps) on 16 vCPUs, summing to 3.2 min.", "r²SCAN finite-difference Γ-point phonons with their ground state, 3 runs (16 atoms, 600 k-points, spin-polarised): 12 to 17 min each on 16 vCPUs (AMD EPYC), summing to 42 min.", "Together these used 12 vCPU-hours."]}}